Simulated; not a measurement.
{"formula": "IrSbAs", "space_group": "P2_1/c", "property": "point defect", "of": {"defect": "Sn on As's site"}, "method": {"name": "r²SCAN supercell at one k-point, searched from several starting structures in PBEsol, corrected for its size, and set against HSE06's band edges", "program": "VASP 6.6.1, with our DFT code for the band edges and the permittivity, and pydefect 0.10.1 for the correction", "known_error": "Twenty-four acceptors' levels were 0.26 eV from measured ones on average, and mostly too deep; formation energies were 0.5 eV off for Schottky and Frenkel pairs, nearly all in halides, and a like calculation of neutral oxygen vacancies was 0.8 eV off."}, "notes": ["Charges from +1 to −1 were calculated, in a supercell of 48 atoms whose images lie 9.5 Å apart. There, at one mean-value k-point, away from Γ, VASP relaxed eight defect structures with PBEsol, and then, with r²SCAN, the best at each charge that the defect held. A relaxation stops, often at its first step in the second functional, once it is predicted to gain under 4 meV more in the first or 8 meV in the second, and that gain is counted. One that runs out of steps may have up to 50 meV left. The size correction (after Kumagai and Oba) uses a static permittivity of 26 to 28 by axis.", "This method can miss carriers that trap themselves on low-spin Co in its oxides, so it may miss one on Ir here, and a shallow level may in truth be deep.", "Only the nearest neighbours are listed, so longer bonds may be left out."], "caution": "The crystal's structure or ground state is in some doubt; see the notes after the results.", "values": {"host_band_gap_eV": 1.27, "stable_charges": [0, -1], "transition_levels": [{"charges": "0/-1", "above_valence_band_eV": 0.01, "below_conduction_band_eV": 1.27, "kind": "shallow acceptor"}], "formation_energy_with_fermi_level_at_valence_band_top_eV": {"0": 1.06, "-1": 1.07}, "formation_energy_with_fermi_level_in_mid_gap_eV": 0.43, "growth_for_these_energies": {"favours_the_defect": "most", "chemical_potentials_from_elements_at_0_K_eV": {"Sn": -0.1, "As": -0.58}, "in_equilibrium_with": ["solid IrSb₂ from the Materials Project", "solid IrSn₂ from the Materials Project"]}}, "structure": {"cell": {"a": 6.383, "b": 6.344, "c": 6.442, "beta": 113.64}, "sites": [["Ir", "4e", 0.2153, 0.008, 0.204], ["Sb", "4e", 0.3459, 0.6276, 0.1301], ["As", "4e", 0.1524, 0.136, 0.8226]], "relaxed_in": "r²SCAN", "starting_structure": "a calculated one from the Alexandria database"}, "ground_state": {"method": "r²SCAN", "program": "our DFT code", "energy_above_hull_meV_per_atom": 0, "magnetic_order": "none"}, "notes_on_the_results": {"notes": ["Aligned by the mean electrostatic potential, HSE06's valence-band top lies 0.18 eV below r²SCAN's, and its conduction-band bottom 0.14 eV above r²SCAN's, whose gap is 0.95 eV with the supercell's settings. These values leave out spin–orbit coupling, which narrows the ground state's gap by 0.05 eV. Unless it is said below, a deep level stays put while those edges move, so its depth changes by that edge's shift.", "The level (0/−1) is shallow: no deeper state of its hole was found by a search that began in PBEsol, and a hydrogen-like model with a calculated band mass of 0.38 free-electron masses binds it by under 0.01 eV.", "At a charge of −1, it has 3 Ir at 2.56 to 2.61 Å and 1 Sb at 2.75 Å, where As had 3 Ir at 2.46 Å and 1 Sb at 2.66 Å.", "With the Fermi level less than 0.21 eV below the conduction-band bottom its energy is below zero, so it would form until it had pushed the Fermi level back.", "The remaining notes are on the crystal's structure and ground state.", "Without spin–orbit coupling, a narrow gap in r²SCAN of a compound of Sb, Te, Hg or Tl can be too wide as well as too narrow."]}, "run_times": {"this_property": ["Our DFT code, r²SCAN single point (12 atoms, 40 k-points): 13 s on 4 vCPUs (AMD EPYC).", "Our DFT code, HSE06 single point with band energies (12 atoms, 72 k-points, bands at 5 k-points): 4.0 min on 16 vCPUs (AMD EPYC).", "Our DFT code, r²SCAN single point with band energies (12 atoms, 80 k-points, bands at 4 k-points): 13 s on 4 vCPUs (AMD EPYC).", "Our DFT code, r²SCAN DFPT Γ-point phonons, permittivity and Born charges with their ground state (12 atoms, 96 k-points, 490-point k-mesh for the density and further k-points of its own for the field's response): 3.8 min on 16 vCPUs (AMD EPYC).", "pydefect, finite-size charge corrections, 7 runs: 1 to 3 s each on 4 vCPUs (AMD EPYC), summing to 12 s.", "Its runs, timed or not, include those on the perfect crystal, and any on an element, but not those behind its hull of competing phases."]}}